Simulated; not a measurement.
{"formula": "LaCo2AsN", "space_group": "Cmcm", "property": "Bader charges", "method": {"name": "r²SCAN, with Bader's analysis of the density", "program": "our DFT code", "known_error": "In our tests on over 100 crystals, our DFT code's and VASP's mean charges of an element differed by 0.01 e in the median, and by about 0.3 e at most, in perchlorates, where our DFT code's match a calculation with all the electrons."}, "notes": ["A Bader charge is not an oxidation state: in a salt it's usually smaller, and in an alloy it also counts how the atoms share the space.", "Our own script averages the atoms' charges, and gives any maximum of the density on a bond between two like atoms of a non-metal or metalloid to those atoms.", "Electrons between the atoms, as in an electride, count as an atom's unless the density has a maximum there.", "The remaining notes are on the crystal's structure and ground state.", "r²SCAN can give a metal moments that are too large, or that the real one lacks, and can choose the wrong order.", "r²SCAN puts the magnetic metals Cr, Fe and Co too low in energy beside many of their compounds, so this crystal's energy above the hull may be too high."], "structure": {"cell": {"a": 3.768, "b": 11.084, "c": 7.001}, "sites": [["La", "4c", 0, 0.4581, 0.25], ["Co", "8f", 0, 0.1671, 0.0522], ["As", "4c", 0, 0.7306, 0.25], ["N", "4a", 0, 0, 0]], "relaxed_in": "r²SCAN", "starting_structure": "a calculated one from the Materials Project"}, "values": {"mean_charges_e": {"La": 1.71, "Co": 0.3, "As": -0.8, "N": -1.51}, "mean_basin_volumes_Å3": {"La": 18.6, "Co": 11.9, "As": 18.5, "N": 12.1}}, "ground_state": {"method": "r²SCAN", "program": "our DFT code", "energy_above_hull_meV_per_atom": 19, "magnetic_order": "antiferromagnetic"}, "run_times": {"this_property": ["Our DFT code, r²SCAN single point with Bader charges (10 atoms, 600 k-points, spin-polarised): 63 s on 16 vCPUs (Intel Xeon)."]}}